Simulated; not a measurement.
{"formula": "Hf3Mn8Ga", "space_group": "P3m1", "property": "altermagnetism and spin splitting", "method": {"name": "r²SCAN", "program": "dft", "known_error": "Its classing of a given order agreed with a second analysis for all 137 antiferromagnets in our tests, so it is as sure as the calculated order and structure."}, "notes": ["The values leave out spin–orbit coupling.", "The remaining notes are on the crystal's structure and ground state.", "A non-collinear magnetic order, of which none was calculated, may be lower.", "r²SCAN can give a metal moments that are too large, or that the real one lacks, and can choose the wrong order.", "r²SCAN's large moments on Mn made several metals' volumes over 5% too large in our tests."], "caution": "The crystal's structure or ground state is in some doubt; see the notes after the results.", "values": {"is_altermagnet": false, "largest_spin_moment_within_a_sphere_μB": 3.14}, "structure": {"cell": {"a": 5.107, "c": 8.118}, "sites": [["Hf", "1a", 0, 0, 0], ["Hf", "1a", 0, 0, 0.3651], ["Hf", "1b", "1/3", "2/3", 0.516], ["Mn", "1c", "2/3", "1/3", 0.4342], ["Mn", "1c", "2/3", "1/3", 0.9355], ["Mn", "3d", 0.4953, 0.5047, 0.1864], ["Mn", "3d", 0.8381, 0.1619, 0.688], ["Ga", "1b", "1/3", "2/3", 0.8793]], "relaxed_in": "r²SCAN", "starting_structure": "a calculated one, made by putting other elements into a structure from the Materials Project or the Crystallography Open Database and relaxing it with the learned potential PET-OMat"}, "ground_state": {"method": "r²SCAN", "program": "dft", "energy_above_hull_meV_per_atom": 60, "magnetic_order": "antiferromagnetic"}, "notes_on_the_results": {"notes": ["In the calculated order, spins are opposed in 2/3 of the Mn3–Mn3 pairs at 2.48 Å and in 2/3 of the Mn4–Mn4 pairs at 2.48 Å. An element's sites are numbered as they come in the structure. The real crystal's pattern can be another.", "It isn't an altermagnet, since a translation takes one spin's atoms to the other's, which makes the two spins' bands the same at every k-point. None of the orders that were searched is one.", "The remaining notes are on the crystal's structure and ground state.", "In its magnetic order, a distortion strains the crystal by up to 1.5% and shifts atoms by up to 0.07 Å, which is averaged out in the structure that is given."]}}